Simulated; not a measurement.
{"formula": "RbAuSe", "space_group": "Cmcm", "property": "self-trapping of a carrier as a small polaron", "of": {"carrier": "electron"}, "method": {"name": "r²SCAN+rVV10 supercell at one k-point, searched from several distortions in PBEsol, with the carrier's self-interaction avoided by taking its energy from an orbital of the distorted, neutral cell and its forces from a run with a twentieth of it, and corrected for the cell's size", "program": "VASP 6.6.1, with our DFT code for the permittivities, and pydefect 0.10.1 for the correction", "known_error": "In 34 cases in oxides and halides, of which only three were free holes, it agreed with measurement on whether a carrier traps itself."}, "notes": ["A starting distortion around a single atom was calculated for Au and Rb, and for no other element.", "The values leave out spin–orbit coupling.", "The remaining notes are on the crystal's structure and ground state.", "The gap in r²SCAN+rVV10 is typically 20 to 30% too narrow, by our tests.", "With spin–orbit coupling a gap in r²SCAN+rVV10 is usually too narrow, so it needn't be nearer the real one than the gap without."], "values": {"trapping_energy_eV": 0.0}, "structure": {"cell": {"a": 6.719, "b": 8.348, "c": 6.688}, "sites": [["Rb", "4c", 0, 0.3686, 0.25], ["Au", "4a", 0, 0, 0], ["Se", "4c", 0, 0.788, 0.25]], "relaxed_in": "r²SCAN+rVV10", "starting_structure": "a measured one from the Crystallography Open Database"}, "ground_state": {"method": "r²SCAN+rVV10", "program": "our DFT code", "energy_above_hull_meV_per_atom": 0, "magnetic_order": "none"}, "notes_on_the_results": {"notes": ["The supercell has 48 atoms, and its images lie 12.6 Å apart. In that cell, at one mean-value k-point, away from Γ, VASP relaxed three starting distortions with PBEsol, and then with r²SCAN+rVV10 the lowest that stayed localised and the likeliest that didn't. In r²SCAN+rVV10, at that k-point, the undistorted cell's lowest empty orbital is 43% on Au, 33% on Rb and 24% on Se, counting only what lies within spheres about the atoms, which would miss much of it if it is s-like. The electron's level is the energy of the lowest empty orbital of the distorted, neutral cell.", "A localised electron is only metastable, and costs 0.06 eV more than a free one at the conduction-band bottom. So the trapping energy is given as 0, though that cost is within this method's error. Its level lies 1.08 eV below that edge, and the distortion costs 1.14 eV.", "39% of its orbital is on one Au, with 41% in all on two Se nearby. The Au's 2 bonds to Se, of 2.43 Å, lengthen by between 0.34 and 0.38 Å.", "These energies already include pydefect's correction for the cell's small size, mostly for the ions' polarisation beyond it. It lowers the electron's energy by 0.15 eV and deepens its level by 0.29 eV, but those parts depend on the supercell, and only the totals belong to the crystal. The correction uses a high-frequency permittivity of 3.5 to 5.7 by axis, and a static permittivity of 5.3 to 9.5 by axis."]}, "run_times": {"this_property": ["Our DFT code, r²SCAN single point, 2 runs (6 atoms): 6 s (60 k-points) and 6 s (192 k-points) on 4 vCPUs (AMD EPYC).", "Our DFT code, r²SCAN single point with band energies, 4 runs (6 atoms, 60 k-points): from 6 s to 8 s (both of those: bands at 16 k-points) on 4 vCPUs (AMD EPYC), summing to 29 s.", "Our DFT code, r²SCAN DFPT Γ-point phonons, permittivity and Born charges with their ground state (6 atoms, 72 k-points, further k-points of its own for the field's response): 24 s on 16 vCPUs (AMD EPYC).", "pydefect, finite-size charge corrections, 4 runs: 3 to 4 s each on 4 vCPUs, summing to 14 s."]}}